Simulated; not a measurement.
{"formula": "LaRu4As12", "space_group": "Im-3", "property": "Raman spectrum", "method": {"name": "harmonic modes at Γ, from force constants by perturbation theory in r²SCAN", "program": "The DFT code, with our own scripts for the modes and their symmetries", "known_error": "In our tests on 8 metals, half of 23 measured Raman lines were met within 2.1%, but three were 13 to 15% off."}, "notes": ["Only a few kinds of bond are examined in naming a mode's motion, so it may also stretch others.", "The lines' areas aren't calculated.", "The k-points can move a metal's low modes far: in our tests a denser mesh raised one by half in one metal, and made a large imaginary one real in another."], "caution": "Some of these results are doubtful; see the notes after them.", "structure": {"cell": {"a": 8.545}, "sites": [["La", "2a", 0, 0, 0], ["Ru", "8c", 0.25, 0.25, 0.25], ["As", "24g", 0, 0.15, 0.3502]], "relaxed_in": "r²SCAN", "starting_structure": "a calculated one from the Open Quantum Materials Database"}, "values": {"lines_allowed_by_symmetry": 8, "strongest_line_cm-1": null, "strongest_line_percent_of_area": null, "strongest_line_efficiency_1e-9_per_cm_per_sr": null, "total_efficiency_1e-9_per_cm_per_sr": null, "lines": [{"frequency_cm-1": 137, "symmetry": "Tg", "kinetic_energy_and_motion": "As 100%"}, {"frequency_cm-1": 165, "symmetry": "Tg", "kinetic_energy_and_motion": "As 100%"}, {"frequency_cm-1": 194, "symmetry": "Eg", "kinetic_energy_and_motion": "As 100%; stretches As–As"}, {"frequency_cm-1": 213, "symmetry": "Tg", "kinetic_energy_and_motion": "As 100%; stretches Ru–As"}, {"frequency_cm-1": 215, "symmetry": "Ag", "kinetic_energy_and_motion": "As 100%; stretches As–As"}, {"frequency_cm-1": 231, "symmetry": "Eg", "kinetic_energy_and_motion": "As 100%; stretches As–As"}, {"frequency_cm-1": 232, "symmetry": "Ag", "kinetic_energy_and_motion": "As 100%; stretches As–As"}, {"frequency_cm-1": 254, "symmetry": "Tg", "kinetic_energy_and_motion": "As 100%; stretches Ru–As"}], "optical_modes_by_where_symmetry_allows_them": {"Raman": "2Ag + 2Eg + 4Tg", "infrared": "8Tu", "neither Raman nor infrared": "2Au + 2Eu"}}, "ground_state": {"method": "r²SCAN", "program": "dft", "energy_above_hull_meV_per_atom": 0, "magnetic_order": "none"}, "notes_on_the_results": {"notes": ["In r²SCAN the crystal has no gap, so any laser would be in resonance.", "A separate calculation of its harmonic spectrum, by frozen waves, found no imaginary mode at its own wavevectors."]}, "run_times": {"this_property": ["r²SCAN DFPT Γ-point phonons with their ground state (17 atoms, 256 k-points): 33 min on 16 vCPUs (Intel Xeon)."]}}